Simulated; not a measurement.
{"formula": "C26H30O10", "space_group": "P-1", "property": "band gap", "method": {"name": "HSE06, without phonons or spin–orbit coupling, but for the values that name the coupling", "program": "dft", "known_error": ""}, "notes": ["Coordinates of k are in the reciprocal axes of the conventional cell."], "values": {"band_gap_eV": 3.17, "gap_type": "indirect, but nearly direct", "valence_top_at": "zone-boundary point k = (0.5, 0, 0.5)", "conduction_bottom_at": "zone-boundary point k = (0.5, 0.5, 0.5)", "least_direct_gap_eV": 3.18, "least_direct_gap_at": "zone-boundary point k = (0.5, 0.5, 0.5)", "band_gap_with_spin_orbit_eV": 3.17}, "structure": {"cell": {"a": 8.223, "b": 8.408, "c": 8.956, "alpha": 80.44, "beta": 74.87, "gamma": 71.54}, "sites": [["C", "2i", 0.0119, 0.0819, 0.4526], ["C", "2i", 0.064, 0.8892, 0.6927], ["C", "2i", 0.0956, 0.5771, 0.7238], ["C", "2i", 0.1128, 0.7194, 0.7719], ["C", "2i", 0.1527, 0.4193, 0.8014], ["C", "2i", 0.1859, 0.7017, 0.9015], ["C", "2i", 0.2069, 0.0681, 0.3973], ["C", "2i", 0.227, 0.4018, 0.9284], ["C", "2i", 0.2423, 0.5463, 0.9799], ["C", "2i", 0.2821, 0.1054, 0.9598], ["C", "2i", 0.3243, 0.6642, 0.1589], ["C", "2i", 0.4255, 0.2071, 0.3659], ["C", "2i", 0.4497, 0.3338, 0.4522], ["H", "2i", 0.052, 0.8134, 0.4757], ["H", "2i", 0.0368, 0.5871, 0.6264], ["H", "2i", 0.1392, 0.3098, 0.7625], ["H", "2i", 0.1478, 0.111, 0.9598], ["H", "2i", 0.1962, 0.814, 0.9374], ["H", "2i", 0.1942, 0.7527, 0.1938], ["H", "2i", 0.3328, 0.0049, 0.0436], ["H", "2i", 0.3654, 0.0857, 0.8434], ["H", "2i", 0.3425, 0.45, 0.4514], ["H", "2i", 0.3849, 0.6202, 0.2579], ["H", "2i", 0.4081, 0.7255, 0.0684], ["H", "2i", 0.4392, 0.2446, 0.2417], ["H", "2i", 0.4268, 0.6374, 0.6034], ["H", "2i", 0.4529, 0.286, 0.5724], ["H", "2i", 0.5149, 0.0816, 0.3832], ["O", "2i", 0.0818, 0.0103, 0.7395], ["O", "2i", 0.2449, 0.1999, 0.4272], ["O", "2i", 0.2872, 0.2559, 1.0108], ["O", "2i", 0.313, 0.9502, 0.3312], ["O", "2i", 0.3117, 0.5183, 0.1059]], "relaxed_in": "r²SCAN+rVV10", "starting_structure": "a measured one from the Crystallography Open Database"}, "ground_state": {"method": "r²SCAN+rVV10", "program": "dft", "energy_above_hull_meV_per_atom": 216, "band_gap_eV": 2.39, "magnetic_order": "none"}, "notes_on_the_results": {"notes": ["Spin–orbit coupling doesn't change the gap in r²SCAN on this structure, and so is taken not to change HSE06's.", "The remaining notes are on the crystal's structure and ground state.", "Its volume ends 9% smaller than in the measured structure from which it began. The calculation leaves out thermal and zero-point expansion."]}, "run_times": {"this_property": ["HSE06 single point with band energies (66 atoms, 3×3×3 k-mesh, bands at 7 k-points): 51 s on 32 vCPUs (Intel Xeon).", "r²SCAN single point, 2 runs (66 atoms): 13 s (3×3×3 k-mesh) and 24 s (80 k-points) on 16 vCPUs (Intel Xeon).", "r²SCAN single point with band energies, 3 runs (66 atoms, 3×3×3 k-mesh): from 15 s (bands at 15 k-points) to 71 s (bands at 108 k-points) on 16 vCPUs (Intel Xeon), summing to 1.9 min.", "r²SCAN+SOC single point with band energies (66 atoms, 3×3×3 k-mesh, with a search for the band edges over many further k-points): 61 s on 16 vCPUs (Intel Xeon).", "Together these used 84 vCPU-minutes.", "Of these, the runs added for a study of the band edges with spin–orbit coupling (methods run: r²SCAN, r²SCAN+SOC) used 57 vCPU-minutes.", "A calculation may also rest on runs that weren't added for it."]}}